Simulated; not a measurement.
{"formula": "Mg5PdAu6", "space_group": "Immm", "property": "optical response and colour of a metal", "method": {"name": "r²SCAN", "program": "dft", "known_error": "In our tests on 21 metals, its reflectance near 633 nm missed the measured one by 4 percentage points in the median, but by 19 to 28 in copper, TiN and AuAl₂, and in an earlier test by 38 in VN."}, "notes": ["The spectrum is that of independent particles, without local fields or spin–orbit coupling. The free electrons' damping isn't calculated, but taken as 0.1 eV. The transitions between bands are smeared by 0.1 eV, and their lifetimes, which would smooth peaks and dips, are left out.", "A reflectance is a flat surface's at normal incidence, and the colour is that of its mirror reflection in daylight. They and ε are means over polarisations. The film is free-standing and has that mean ε, and the sunlight is AM1.5G. The sphere is far smaller than the wavelength, and a value for a range is a mean over photon energy.", "r²SCAN puts the filled d bands of Au too high, so any transitions from them begin too low, in a true metal by some tenths of an eV.", "The lowest plasmon is taken as the first energy at which ε₁ rises through zero with an ε₂ under 2, or under 5 if that zero is sharp."], "values": {"unscreened_plasma_energy_of_free_electrons_eV": 6.92, "least_unscreened_plasma_energy_over_polarisations_eV": 6.52, "polarisation_of_plasmon_and_onset": "along a", "lowest_plasmon_eV": null, "interband_onset_eV": null, "reflectance_percent": {"450 nm": 73, "550 nm": 76, "633 nm": 75, "650 nm": 76}, "permittivity_at_633_nm": {"ε1": -17, "ε2": 15}, "interband_ε2": {"0.5 eV": 98, "0.75 eV": 54, "1 eV": 32, "1.25 eV": 23, "1.5 eV": 17, "2 eV": 14, "3 eV": 5.6, "5 eV": 3.3}, "plasmonic_quality_−ε1/ε2_at_633_nm": 1.1, "colour_CIELAB": {"L*": 90, "a*": -1, "b*": 1, "C*": 2}, "sunlight_absorbed_by_an_opaque_piece_percent": 20, "daylight_through_a_10_nm_film_percent": 26, "width_of_hyperbolic_range_eV": 0.0, "absorption_of_a_small_sphere_in_water_um2_per_um3": {"400 to 700 nm": 16, "700 to 1350 nm": 2.4}, "mean_interband_ε2_from_800_to_2500_nm": 39}, "structure": {"cell": {"a": 4.463, "b": 6.862, "c": 13.421}, "sites": [["Mg", "2a", 0, 0, 0], ["Mg", "4i", 0, 0, 0.345], ["Mg", "4j", 0.5, 0, 0.1715], ["Pd", "2d", 0.5, 0, 0.5], ["Au", "4h", 0, 0.2669, 0.5], ["Au", "8l", 0, 0.2429, 0.1686]], "relaxed_in": "r²SCAN", "starting_structure": "a calculated one from the Alexandria database"}, "ground_state": {"method": "r²SCAN", "program": "dft", "energy_above_hull_meV_per_atom": 26, "magnetic_order": "none"}, "notes_on_the_results": {"notes": ["The free electrons' plasma energy is 6.92 eV (7.3 along a, 7.0 along b and 6.5 along c). The plasmon is given for light polarised along a, where the crystal conducts best. That polarisation's ε₁ first rises through zero at 7.79 eV, but with an ε₂ of 2.4 that is too damped to count as a plasmon. With such a loss a zero counts only if its width is under a fifth of its energy, and this one's width is more than that energy. That polarisation has no plasmon up to 23 eV.", "Up to 8 eV, the mean ε₂ of the transitions between bands has a local peak of 3.9 at 5.8 eV. For light polarised along a, the ε₂ of the transitions between bands is already over 1 at 0.3 eV, the lowest energy that is looked at, so no onset is given.", "At 633 nm, depending on the polarisation, it reflects 79% along a, 69% along b and 77% along c, a contrast of 10 points.", "Between 0.5 and 5 eV, a small sphere of it in water absorbs with its most prominent peak at 4.28 eV, where its cross-section for each volume is 128 μm² per μm³ and ε is −2.7 + 3.1i for the polarisation that absorbs most. The sphere's plasmon needs ε₁ near −3.5 and a small ε₂.", "From 7.75 eV to 7.84 eV, ε₁ is negative for one polarisation and positive for another. But to count as hyperbolic it has to be larger in size than ε₂ in both, and no such range is 0.05 eV wide. Within that stretch it comes nearest at 7.79 eV, where ε is 0.00 + 2.4i along a, 0.03 + 2.3i along b and −0.03 + 2.3i along c."]}, "run_times": {"this_property": ["r²SCAN single point with independent-particle optics (12 atoms, 320 k-points, 160-point k-mesh for the optics, 160 bands, k·p interpolation between the k-points): 2.3 min on 4 vCPUs (AMD EPYC)."]}}